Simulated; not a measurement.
{"formula": "CaMg2Sb2", "space_group": "P-3m1", "property": "electronic permittivity and Born charges", "method": {"name": "HSE06 perturbation theory, with the ions held, on the structure from r²SCAN+rVV10", "program": "dft", "known_error": "In our tests of HSE06 on 19 crystals without moments, the electronic permittivity was typically 2% from the measured one, and at worst 35% too low."}, "notes": ["The indices and the reflectance, at normal incidence, hold well below the gap and above the vibrations, and the polarisability is by Clausius and Mossotti's relation. A single permittivity is a mean over directions, and the single index and the reflectance follow from the mean electronic permittivity. The principal indices are listed lowest first, and the birefringence is their spread.", "Tensors have x along a and y in the plane of a and b, and a Born tensor is that of the atom at its site's listed position, with a row for each direction of the field.", "The structure's stability wasn't tested in HSE06.", "The values leave out spin–orbit coupling.", "The remaining notes are on the crystal's structure and ground state.", "Without spin–orbit coupling, a narrow gap in r²SCAN+rVV10 of a compound of Sb, Te, Hg or Tl can be too wide as well as too narrow.", "With spin–orbit coupling a gap in r²SCAN+rVV10 is usually too narrow, so it needn't be nearer the real one than the gap without."], "caution": "Some of these results are doubtful; see the notes after them.", "values": {"electronic_permittivity": 8.92, "refractive_index": 2.99, "principal_refractive_indices": [2.968, 2.968, 3.025], "birefringence": 0.057, "reflectance_below_the_gap": 0.248, "electronic_polarisability_Å3_per_formula_unit": 24.4, "electronic_permittivity_tensor": [[8.81, 0, 0], [0, 8.81, 0], [0, 0, 9.15]], "born_charges_e": [{"site": "Ca", "mean": 2.46, "tensor": [[2.36, 0, 0], [0, 2.36, 0], [0, 0, 2.67]]}, {"site": "Mg", "mean": 1.78, "tensor": [[1.82, 0, 0], [0, 1.82, 0], [0, 0, 1.7]]}, {"site": "Sb", "mean": -3.01, "tensor": [[-3.0, 0, 0], [0, -3.0, 0], [0, 0, -3.03]]}]}, "structure": {"cell": {"a": 4.648, "c": 7.523}, "sites": [["Ca", "1a", 0, 0, 0], ["Mg", "2d", "1/3", "2/3", 0.3687], ["Sb", "2d", "1/3", "2/3", 0.7549]], "relaxed_in": "r²SCAN+rVV10", "starting_structure": "a measured one from the Crystallography Open Database"}, "ground_state": {"method": "r²SCAN+rVV10", "program": "dft", "energy_above_hull_meV_per_atom": 0, "magnetic_order": "none"}, "notes_on_the_results": {"notes": ["Where the gap without exact exchange is narrow or closed, as it is here, HSE06's electronic permittivity can be far off."]}, "run_times": {"this_property": ["HSE06 single point (5 atoms, 36 k-points): 12 s on 16 vCPUs (AMD EPYC).", "HSE06 DFPT permittivity and Born charges with their ground state, 2 runs (5 atoms): 2.4 min (36 k-points) and 10 min (144 k-points, 600-point k-mesh for the field's response in a reduced basis, 18-point k-mesh for the exact exchange in that response) on 16 vCPUs (AMD EPYC).", "Together these used 3.5 vCPU-hours."]}}